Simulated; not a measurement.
{"formula": "Sc6AgGa5", "space_group": "Cmmm", "property": "Bader charges", "method": {"name": "r²SCAN, with Bader's analysis of the density", "program": "our DFT code", "known_error": "In our tests on over 100 crystals, our DFT code's and VASP's mean charges of an element differed by 0.01 e in the median, and by about 0.3 e at most, in perchlorates, where our DFT code's match a calculation with all the electrons."}, "notes": ["A Bader charge is not an oxidation state: in a salt it's usually smaller, and in an alloy it also counts how the atoms share the space.", "Our own script averages the atoms' charges, and gives any maximum of the density on a bond between two like atoms of a non-metal or metalloid to those atoms.", "Electrons between the atoms, as in an electride, count as an atom's unless the density has a maximum there."], "values": {"mean_charges_e": {"Sc": 1.42, "Ag": -1.26, "Ga": -1.45}, "mean_basin_volumes_Å3": {"Sc": 12.2, "Ag": 24.9, "Ga": 25.8}}, "structure": {"cell": {"a": 4.751, "b": 14.287, "c": 6.687}, "sites": [["Sc", "4k", 0, 0, 0.2552], ["Sc", "8n", 0, 0.3312, 0.2498], ["Ag", "2b", 0.5, 0, 0], ["Ga", "2c", 0.5, 0, 0.5], ["Ga", "4i", 0, 0.16, 0], ["Ga", "4j", 0, 0.1659, 0.5]], "relaxed_in": "r²SCAN", "starting_structure": "a calculated one from the Alexandria database"}, "ground_state": {"method": "r²SCAN", "program": "our DFT code", "energy_above_hull_meV_per_atom": 34, "magnetic_order": "none"}, "run_times": {"this_property": ["Our DFT code, r²SCAN single point with Bader charges (12 atoms, 384 k-points): 55 s on 4 vCPUs (AMD EPYC)."]}}